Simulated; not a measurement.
{"series": "Exchange of hydroxide, oxide or water for H₃PO₄, to give Hf(IV) with n × phosphate, at a net charge of 0", "what_changes": "the number of ligands, n", "about": "These values are gathered from the members' own records, and the series may have further members that aren't given here. A pair of members is compared in the methods that have both. The methods disagree on it if two put it in opposite orders, each by more than any stated margin, and it's otherwise too close to tell if one is within that margin. Signs are counted likewise. A percentage is null where the mean size is within the margin. Agreement between methods doesn't show that they're right.", "quantities": [{"quantity": "log₁₀ K of exchange, with 12 outer waters", "methods_and_checks": ["Single points in def2-TZVPD and SMD water, with any CCSD(T) in a local approximation (DLPNO) and near its basis limit, on B3LYP-D4's structures and vibrations of the lowest forms that a learned potential proposed, at 25 °C. Any CCSD(T) has ωB97M-V's outer waters. All methods share their arrangements, which scatter by about 6 kJ/mol a solute, so small differences between members may be chance. We found too few measured constants of this sort to check it. As a rough guide, this is the check of our binding constants. Against 553 binding constants that were measured, or follow from measured constants, ωB97M-V's values with 12 outer waters were 2.5 powers of ten off on average (50% of their mean size), with a mean error of +1.8."], "members": [{"member": "n = 1", "note": "[Hf(OH)₄(H₂O)₂] + H₃PO₄ ⇌ [Hf(HPO₄)(OH)₂(H₂O)₃] + H₂O.", "ωB97M-V": 9.5, "PBE0-D3(BJ)": 6.8, "r²SCAN-D4": 7.0, "CCSD(T)": 9.7}, {"member": "n = 2", "note": "[Hf(HPO₄)(OH)₂(H₂O)₃] + H₃PO₄ ⇌ [Hf(HPO₄)(H₂PO₄)(OH)(H₂O)₃] + H₂O.", "ωB97M-V": 5.9, "PBE0-D3(BJ)": 4.5, "r²SCAN-D4": 3.0}], "agreement": {"margin": 0.5, "all methods": {"on_each_member's_sign": {"agree": 2, "disagree": 0}, "on_each_pair's_order": {"agree": 1, "disagree": 0}}, "PBE0-D3(BJ) against ωB97M-V": {"on_each_member's_sign": {"agree": 2, "disagree": 0}, "on_each_pair's_order": {"agree": 1, "disagree": 0}, "mean_difference": -2.05, "mean_absolute_difference_as_percent_of_the_mean_size": 26.6, "mean_absolute_difference_in_changes_between_members_as_percent_of_their_mean_size": 36.1}, "r²SCAN-D4 against ωB97M-V": {"on_each_member's_sign": {"agree": 2, "disagree": 0}, "on_each_pair's_order": {"agree": 1, "disagree": 0}, "mean_difference": -2.7, "mean_absolute_difference_as_percent_of_the_mean_size": 35.1, "mean_absolute_difference_in_changes_between_members_as_percent_of_their_mean_size": 11.1}}}, {"quantity": "log₁₀ K of exchange, with no outer waters", "methods_and_checks": ["Single points in def2-TZVPD and SMD water, with any CCSD(T) in a local approximation (DLPNO) and near its basis limit, on B3LYP-D4's structures and vibrations of the lowest forms that a learned potential proposed, at 25 °C. Each species' form was chosen by ωB97M-V, allowing for outer waters, and so needn't be its lowest without them, or in another method. We found too few measured constants of this sort to check it. As a rough guide, this is the check of our binding constants. Against 553 binding constants that were measured, or follow from measured constants, ωB97M-V's values with no outer waters were 9.3 powers of ten off on average (185% of their mean size), with a mean error of +9.3."], "members": [{"member": "n = 1", "note": "[Hf(OH)₄(H₂O)₂] + H₃PO₄ ⇌ [Hf(HPO₄)(OH)₂(H₂O)₃] + H₂O.", "ωB97M-V": 11.1, "PBE0-D3(BJ)": 10.4, "r²SCAN-D4": 10.7, "LC-ωPBE-D3(BJ)": 11.4, "CCSD(T)": 11.4}, {"member": "n = 2", "note": "[Hf(HPO₄)(OH)₂(H₂O)₃] + H₃PO₄ ⇌ [Hf(HPO₄)(H₂PO₄)(OH)(H₂O)₃] + H₂O.", "ωB97M-V": 10.0, "PBE0-D3(BJ)": 10.5, "r²SCAN-D4": 9.8, "LC-ωPBE-D3(BJ)": 10.9}], "agreement": {"margin": 0.5, "all methods": {"on_each_member's_sign": {"agree": 2, "disagree": 0}, "on_each_pair's_order": {"agree": 0, "disagree": 0, "too_close_to_tell": 1}}, "PBE0-D3(BJ) against ωB97M-V": {"on_each_member's_sign": {"agree": 2, "disagree": 0}, "on_each_pair's_order": {"agree": 0, "disagree": 0, "too_close_to_tell": 1}, "mean_difference": -0.1, "mean_absolute_difference_as_percent_of_the_mean_size": 5.7, "mean_absolute_difference_in_changes_between_members_as_percent_of_their_mean_size": 109.1}, "r²SCAN-D4 against ωB97M-V": {"on_each_member's_sign": {"agree": 2, "disagree": 0}, "on_each_pair's_order": {"agree": 1, "disagree": 0}, "mean_difference": -0.3, "mean_absolute_difference_as_percent_of_the_mean_size": 2.8, "mean_absolute_difference_in_changes_between_members_as_percent_of_their_mean_size": 18.2}, "LC-ωPBE-D3(BJ) against ωB97M-V": {"on_each_member's_sign": {"agree": 2, "disagree": 0}, "on_each_pair's_order": {"agree": 0, "disagree": 0, "too_close_to_tell": 1}, "mean_difference": 0.6, "mean_absolute_difference_as_percent_of_the_mean_size": 5.7, "mean_absolute_difference_in_changes_between_members_as_percent_of_their_mean_size": 54.5}}}, {"quantity": "the product's shortest bond from the centre to that ligand, in Å", "methods_and_checks": ["B3LYP-D4 in C-PCM water, with no outer waters. Each species' form was chosen by ωB97M-V, allowing for outer waters, and so needn't be its lowest without them, or in another method."], "members": [{"member": "n = 1", "note": "In [Hf(HPO₄)(OH)₂(H₂O)₃].", "B3LYP-D4": 2.191}, {"member": "n = 2", "note": "In [Hf(HPO₄)(H₂PO₄)(OH)(H₂O)₃].", "B3LYP-D4": 2.131}]}]}